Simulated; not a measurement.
{"film": "amorphous InGaZnO₄ (cooled at 270 K/ps)", "defect": "one H in an oxygen vacancy", "method": "Plane-wave PAW DFT in VASP 6.6.1, with the potentials In_d, Ga_d_GW, Zn, O and H, at 450 eV, in a periodic amorphous cell of about 72 metal atoms, made self-consistent at the one k-point (¼, ¼, ¼). Each run begins with a rough one in PBEsol, which in a charged cell gives a BRMIX warning, as it starts from neutral atoms. Every run is a single point at a structure that r²SCAN relaxed in our DFT code, in a cell that a learned potential had quenched. A defect's structure is a minimum from a search about one site. It needn't be the lowest there, nor its charge the stable one. The cell has one defect for about 100 O, and a uniform background cancels any charge. Its O are matched to the perfect film's by the least movement, which also names any vacant site, and a distance from the defect is from the nearest of that site and its H. r²SCAN and LAK are meta-GGAs, and HSE06 is a screened hybrid. A quadrupole coupling, as NMR sees it, is C_Q = eQV_zz/h, where V_zz is the largest principal value in size of the electric field gradient at the nucleus, with the atoms at rest and no spin. η is that tensor's asymmetry, from 0 to 1, and near 1 the sign of C_Q means little. Q is 2.85783 for ²H, −25.58 for ¹⁷O, 772 for ¹¹⁵In, 107 for ⁷¹Ga and 122 for ⁶⁷Zn, in mb (Pyykkö, Mol. Phys. 116, 1328, 2018), the last good to 8%. The cores are frozen, so their polarisation is left out. The atoms described are any H, any hydroxyl's O, the nearest metal to any H on metal and, where electrons are trapped, the nearby metal or pair of metals whose spheres gain most s electrons in r²SCAN. Beside an H, those must also match the metals that hold the electrons in our DFT code. If that leaves no O or no metal, the most changed one is added, which is that within 4 Å whose 1s level the defect moves most, up or down. In, Ga and Zn count as bonded to O within 2.65, 2.35 and 2.5 Å, and to H within 2.45, 2.2 and 2.25, and H to O within 1.3.", "film's_making": "The film is modelled by 8 cubic, periodic and stoichiometric cells of 168 atoms, with no surface and no hydrogen of their own. A learned potential cooled each from a melt, at 270 K/ps from 1,900 to 700 K, at no pressure. r²SCAN relaxed the cells to zero pressure, though a cube keeps a shear stress of about 1 GPa, and aged them: it put a vacancy (neutral, and +2) or a proton at each O, or a hydride beside each metal atom, relaxed, undid that and relaxed again, and kept any form that was over 0.04 eV lower with no O–O or metal–metal bond. A wider search can still find lower ones. A sputtered or ALD film isn't made so, and its structure may differ.", "known_errors": "Against PySCF's r²SCAN with all electrons in 11 small molecules, the gradients at In, Ga and Zn were on average 10 to 12% too small with the usual potentials, and 2 to 4% with semicore ones, which free the next s and p shells. With either they were about 4% too small at O, and 3% too large at H. In four cells of amorphous InGaZnO₄, semicore potentials raised In's by 10%, Ga's by 9% and Zn's by 4%. No value here is corrected for that. In five defects' cells with the usual potentials, a cutoff of 600 eV or four k-points moved an element's in r²SCAN by under 1% on average. No larger cell was tried, and no second code has repeated a film.", "lab_check": "Against seven measured couplings of Zn, Ga and O in crystalline oxides and hydroxides, r²SCAN's median miss was 20%, which misses our bar of 15%, LAK's 20% and HSE06's 18%. r²SCAN's were 20 to 26% too small at three Ga, 43% at the one Zn, and up to 17% too large at three O. With semicore potentials, which we tried afterwards, its median miss was 18%. We found none at In or H, or in a film.", "series": "Quadrupole couplings: single H atoms in oxygen vacancies in amorphous InGaZnO₄ (cooled at 270 K/ps)", "cell": {"name": "cell 6, site 100", "atoms_with_no_defect": "In24 Ga24 Zn24 O96", "side_Å": 12.91, "film's_density_g/cm³": 5.75}, "charge": "−1", "hydrogen_is": "H on metal", "metals_about_the_vacant_site_in_the_perfect_film": "In2GaZn", "atoms_within_4_Å_of_the_defect_or_described_below,_by_their_numbers_in_this_cell,_xyz_in_Å": "the vacant site: -0.94 0.28 -0.33; H 167: 0.00 0.00 0.00; Ga 29: 0.70 1.19 -0.81; In 9: -2.15 -0.12 -1.64; Zn 64: -2.27 0.59 0.88; In 7: 0.33 -1.64 1.06; O 142: 2.06 1.38 0.40; O 112: -1.14 2.12 1.39; O 74: 1.08 0.18 -2.32; O 121: -1.73 -1.44 1.40; O 108: -1.15 -1.94 -1.86; O 97: 0.79 -0.28 2.64; O 157: 1.53 -2.24 -0.60; O 81: 0.02 2.79 -1.52; Zn 69: 0.68 -1.75 -2.43; Ga 32: 2.33 0.46 2.00; O 161: -1.95 1.32 -3.31; Ga 34: -1.65 2.83 -2.35; O 95: -2.77 3.10 -0.89; Zn 65: 3.26 -1.41 -0.46; O 110: 3.15 -1.10 1.44; Zn 59: -1.98 3.73 0.75; O 109: -4.10 1.63 1.21; O 106: -3.81 -0.93 -2.57", "about_this_form": ["A wider search in r²SCAN has since found a lower form at this site and charge.", "In r²SCAN this form's highest filled level lies over the conduction edge or within 0.3 eV of it, so in a larger cell the band may take its electrons.", "Its H is bonded as at charge +1, and metals nearby trap the two further electrons. Except in Ga-rich films with no In, such forms nearly always lie over their site's form at +1 in HSE06, even with the Fermi level at the conduction edge.", "The film doesn't go back once this defect is undone, so its changes include a lasting rearrangement."], "nuclei": [{"nucleus": "²H of atom 167", "is": "an H on metal", "neighbours_(and_how_many_O_each_metal_has)": "Ga at 1.60 Å (3 O), In at 1.98 Å (4 O); nearest O at 2.51 and 2.56 Å", "C_Q_MHz": {"r²SCAN": 0.086, "LAK": 0.089, "HSE06": 0.088}, "η": {"r²SCAN": 0.13, "LAK": 0.13, "HSE06": 0.12}}, {"nucleus": "¹⁷O of atom 112", "is": "the most changed O within 4 Å", "neighbours_(and_how_many_O_each_metal_has)": "Zn at 1.93 Å (4 O), Zn at 1.97 Å (3 O), In at 2.01 Å (4 O)", "from_the_defect_Å": 2.52, "in_the_perfect_film": "Ga at 1.93 Å (4 O), Zn at 1.97 Å (4 O), In at 2.06 Å (4 O), Zn at 2.19 Å (5 O)", "moved_from_there_Å": 0.23, "in_the_perfect_film_in_r²SCAN": {"C_Q_MHz": -2.89, "η": 0.12}, "C_Q_MHz": {"r²SCAN": 4.67, "LAK": 4.35, "HSE06": 4.86}, "η": {"r²SCAN": 0.92, "LAK": 0.91, "HSE06": 0.94}}, {"nucleus": "⁷¹Ga of atom 29", "is": "the nearest metal to an H on metal", "neighbours": "O at 1.83, 1.86 and 1.87 Å; H at 1.60 Å; nearest metal In at 3.25 Å", "from_the_defect_Å": 1.6, "in_the_perfect_film": "O at 1.81, 1.83, 1.86 and 1.93 Å; nearest metal Zn at 2.98 Å", "moved_from_there_Å": 1.1, "in_the_perfect_film_in_r²SCAN": {"C_Q_MHz": 17.4, "η": 0.64}, "C_Q_MHz": {"r²SCAN": 18.1, "LAK": 18.3, "HSE06": 18.7}, "η": {"r²SCAN": 0.56, "LAK": 0.55, "HSE06": 0.55}}, {"nucleus": "¹¹⁵In of atom 9", "is": "a metal with a share of the trapped electrons", "neighbours": "O at 2.07, 2.09 and 2.21 Å; nearest metal Zn at 2.63 Å", "from_the_defect_Å": 1.83, "in_the_perfect_film": "O at 2.07, 2.08, 2.11, 2.14 and 2.20 Å; nearest metal Zn at 2.89 Å", "moved_from_there_Å": 0.96, "s_electrons_gained_in_r²SCAN": 0.23, "in_the_perfect_film_in_r²SCAN": {"C_Q_MHz": 354, "η": 0.13}, "C_Q_MHz": {"r²SCAN": -343, "LAK": -361, "HSE06": -372}, "η": {"r²SCAN": 0.6, "LAK": 0.56, "HSE06": 0.58}}, {"nucleus": "⁶⁷Zn of atom 64", "is": "a metal with a share of the trapped electrons", "neighbours": "O at 1.97, 2.13 and 2.17 Å; nearest metal In at 2.63 Å", "from_the_defect_Å": 1.83, "in_the_perfect_film": "O at 2.00, 2.03, 2.06, 2.19 and 2.43 Å; nearest metal Zn at 2.92 Å", "moved_from_there_Å": 0.31, "s_electrons_gained_in_r²SCAN": 0.07, "in_the_perfect_film_in_r²SCAN": {"C_Q_MHz": 21.2, "η": 0.8}, "C_Q_MHz": {"r²SCAN": -16.9, "LAK": -17.4, "HSE06": -17.2}, "η": {"r²SCAN": 0.54, "LAK": 0.49, "HSE06": 0.46}}], "other_atoms_within_4_Å": {"columns": "the atom (and its neighbours), its distance from the defect in Å, C_Q in MHz in the perfect film in r²SCAN, the same here in r²SCAN, LAK and HSE06, and η here in r²SCAN", "rows": ["In 7 (4 O and 1 H, was 6 O) 1.98 -238 144 142 150 0.83", "O 142 (InGa2) 2.51 -4.40 -4.73 -4.53 4.94 0.99", "O 74 (Ga2Zn, was InGaZn) 2.57 -4.02 4.59 4.23 4.82 0.62", "O 121 (In2Zn2) 2.57 4.62 4.67 4.43 4.99 0.55", "O 108 (In2Zn, was In3Zn) 2.70 2.37 4.32 3.94 4.58 0.92", "O 97 (InGaZn) 2.77 5.50 5.41 4.98 5.65 0.38", "O 157 (In2Zn2) 2.77 -3.85 -3.85 -3.66 -4.03 0.27", "O 81 (InGa2) 2.94 5.53 5.98 5.62 6.19 0.50", "Zn 69 (5 O) 3.07 27.0 10.8 11.2 10.9 0.81", "Ga 32 (4 O) 3.11 18.6 -13.5 -13.6 -14.3 0.48", "O 161 (InGaZn) 3.31 4.95 4.73 4.43 4.86 0.29", "Ga 34 (4 O) 3.33 15.3 17.2 17.2 17.8 0.52", "O 95 (Ga2Zn) 3.41 5.09 4.89 4.74 5.01 0.44", "Zn 65 (4 O) 3.58 35.4 33.6 34.1 34.5 0.81", "O 110 (InGaZn) 3.63 5.57 4.57 4.25 4.78 0.16", "Zn 59 (4 O) 3.76 24.6 25.2 25.6 25.7 0.55", "O 109 (Ga2Zn2) 3.77 2.97 -2.67 -2.55 -2.81 0.61", "O 106 (InGaZn) 3.83 5.14 -3.37 -3.24 -3.50 0.69"]}, "run_times": ["r²SCAN ground state, with core levels and field gradients, in VASP, 2 runs (168 atoms): 533 to 670 s each on 16 vCPUs (Intel Xeon).", "LAK ground state, with core levels and field gradients, in VASP (168 atoms): 681 s on 16 vCPUs (Intel Xeon).", "HSE06 ground state, with core levels and field gradients, in VASP (168 atoms): 3,784 s on 16 vCPUs (Intel Xeon)."]}